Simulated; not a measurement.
{"formula": "La4IrSe2S", "space_group": "P2/m", "property": "surface energy and work function", "of": {"face": "(0 0 1)", "terminations": ["half a plane of La, with La at 0.14 Å and IrS at 1.70 Å beneath it as cut", "half a plane of La, with 2 Se at 1.83 Å beneath it as cut"]}, "method": {"name": "r²SCAN+rVV10 on a slab", "program": "dft", "known_error": "In our r²SCAN tests, work functions were 0.2 eV too low on average and up to 0.7 (37 faces of 16 crystals), and five elements' mean surface energies within 21% of measurement; compounds' are untested."}, "notes": ["The surface stress is rough: in our test on one face of a metal, it went from 0.8 to 1.9 N/m with the mesh and the thickness.", "The cut leaves half of one plane on each side, and a face that ends in a whole plane can have very different values.", "The cut breaks 14.5 La–Se (3.04 to 3.16 Å), 3.2 La–S (2.95 Å) and 1.6 La–Ir (3.05 Å) bonds per nm², for the two new faces together.", "The slab's two sides differ, so its energy and stress are their means, and any pair of numbers is in the order of the terminations.", "The slab is bare and stoichiometric. A learned potential (PET-OMat) chose its cut and starting positions, from which r²SCAN+rVV10 relaxed it, with its middle held. A reconstruction may have been missed, and no other thickness was tried.", "The values leave out spin–orbit coupling."], "values": {"mean_surface_energy_J_per_m2": 1.28, "work_function_eV": [2.68, 1.77], "mean_tensile_surface_stress_averaged_over_directions_N_per_m": -0.1, "outer_atoms_move_out_from_slab_middle_A": [{"La": -0.22}, {"La": -0.48}]}, "structure": {"cell": {"a": 7.447, "b": 4.172, "c": 7.538, "beta": 110.12}, "sites": [["La", "2m", 0.2558, 0, 0.7592], ["La", "2n", 0.2266, 0.5, 0.2216], ["Ir", "1a", 0, 0, 0], ["Se", "1f", 0, 0.5, 0.5], ["Se", "1g", 0.5, 0, 0.5], ["S", "1e", 0.5, 0.5, 0]], "relaxed_in": "r²SCAN+rVV10", "starting_structure": "a calculated one from the Alexandria database", "slab": {"atoms": 32, "thickness_A": 14.2, "surface_cell": {"a": 7.45, "b": 8.34, "gamma": 90.0}}}, "ground_state": {"method": "r²SCAN+rVV10", "program": "dft", "energy_above_hull_meV_per_atom": 16, "magnetic_order": "none"}, "notes_on_the_results": {"notes": ["Another cut of this face gives 1.37 J/m², as the mean of its two sides.", "Another cut of this face gives 1.17 J/m²."]}, "run_times": {"this_property": ["The learned potential PET-OMat, first guess at the structure, which DFT may not use (8 atoms): 9 s on 4 vCPUs (AMD EPYC).", "The learned potential PET-OMat, screening and relaxations of candidate slabs, 4 runs (at most 112 atoms): from 22 s (1 face) to 1.8 min (14 faces) on 16 vCPUs, summing to 3.2 min.", "r²SCAN+rVV10 relaxation in a fixed cell, 6 runs (cell with vacuum): from 92 s (16 atoms, 45 k-points, 6 steps) to 3.1 min (32 atoms, 25 k-points, 6 steps) on 16 vCPUs (Intel Xeon), summing to 14 min.", "r²SCAN+rVV10 single point, 11 runs: from 24 s (8 atoms, 1,040 k-points) to 1.9 min (16 atoms, 560 k-points) on 16 vCPUs, summing to 12 min.", "Together these used 7.6 vCPU-hours.", "These runs were for 6 cuts of its faces together."]}}